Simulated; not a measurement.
{"formula": "Zn2V3O8", "space_group": "P6_3mc", "property": "band gap", "method": {"name": "HSE06, without phonons or spin–orbit coupling", "program": "dft", "known_error": "In our tests on seven magnetic oxides of Ti or V, HSE06's gap was 0.9 to 2.2 eV wider than the measured one."}, "notes": ["The least direct gap is taken within one spin.", "HSE06's band edges were sought on its k-mesh, at points where the ground state's bands lie at or near their edges, and where its own levels pointed to a narrower gap. So a place that symmetry doesn't fix is usually taken from those bands, and is only rough.", "HSE06 can hold up moments and open a false gap in a compound that is really a metal, as many with one d electron or a mixed valence are.", "Coordinates of k are in the reciprocal axes of the conventional cell.", "The remaining notes are on the crystal's structure and ground state.", "r²SCAN+U can choose the wrong magnetic order, or give one to a crystal that really has none.", "A U can give moments to a compound with one d electron that really has none, as it does the metal SrVO₃, and VO₂, whose ions really pair."], "caution": "The crystal's structure or ground state is in some doubt; see the notes after the results.", "structure": {"cell": {"a": 5.806, "c": 9.385}, "sites": [["Zn", "2b", "1/3", "2/3", 0], ["Zn", "2b", "1/3", "2/3", 0.3998], ["V", "6c", 0.161, 0.839, 0.6813], ["O", "2a", 0, 0, 0.0689], ["O", "2b", "1/3", "2/3", 0.791], ["O", "6c", 0.1632, 0.8368, 0.2792], ["O", "6c", 0.4832, 0.5168, 0.5624]], "relaxed_in": "r²SCAN+U (U = 1 eV on V)", "starting_structure": "a calculated one from the Materials Project"}, "values": {"band_gap_eV": 2.4, "gap_type": "indirect, but nearly direct", "valence_top_at": "near k = (0.37, 0.24, 0)", "conduction_bottom_at": "K", "least_direct_gap_eV": 2.41, "least_direct_gap_at": "near k = (0.35, 0.29, 0)", "sizes_of_the_largest_moments_within_atomic_spheres_μB": {"V": 0.8}}, "ground_state": {"method": "r²SCAN+U", "program": "dft", "energy_above_hull_meV_per_atom": 35, "band_gap_eV": 0.87, "magnetic_order": "ferromagnetic", "kind_of_order_is_decided_in_this_method": false}, "notes_on_the_results": {"notes": ["At their nearest, the two edges' k-points lie 0.10 Å⁻¹ apart.", "Both edges belong to the majority spin.", "The remaining notes are on the crystal's structure and ground state.", "Another structure of this formula, one from the Materials Project in space group P31c, lies 7 meV per atom below the crystal.", "The magnetic order is undecided, since the lowest states are too close to rank with confidence."]}, "run_times": {"this_property": ["HSE06 single point with band energies (26 atoms, 48 k-points, bands at 6 k-points, spin-polarised): 2.8 min on 16 vCPUs (AMD EPYC)."]}}